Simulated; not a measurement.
{"material": "amorphous B₃₅C₂₈N₂₇H₁₀ at 2.895 g/cm³", "family": "covalent amorphous films", "design": {"base": "B", "second": "N", "second_percent": 27, "third": "H", "third_percent": 10, "fourth": "C", "fourth_percent": 28, "packing": 89}, "nominal_atomic_percent": {"B": 35.0, "C": 28.0, "H": 10.0, "N": 27.0}, "method": "Learned potentials (NEPs) cooled 6 melts of about 110 atoms (starting temperature 4000 K) at 8.8 to 35 K/ps, at the design's density. Of several coolings of each, the amorphous one of lowest energy was annealed by the learned potential PET-MAD. The amorphous ones were 5 from NEP89. r²SCAN+rVV10 then relaxed each glass's atoms at 0 K. Springs hindered gas molecules from forming while it was hot, and where there is Si they also hinder any O from bonding to C or H. The density is an input. So fast a quench leaves far more dangling bonds than a real film has, and the composition may really crystallise or unmix. VASP then calculated the cells in r²SCAN+rVV10 at one k-point, without spin. A cell counts as relaxed if no force is over 0.15 eV/Å. A learned potential proposes how the ions follow a strain or a field, and directions in which it slides are pinned. That can leave one cell's modulus a fifth too high. The moduli are Voigt's averages, an upper bound. Neighbours are counted within 0.4 Å of the sum of their covalent radii but not across four-membered rings, and their means are over the atoms other than hydrogen. The mean bond length averages each kind of bond's median, and leaves out bonds to hydrogen. The formation energy is from the elements' crystals and molecules, whose runs had their own cutoff and k-meshes, with no correction. The electrons' responses are plain r²SCAN's. The spectrum is of independent electrons on a finer mesh, with the empty bands raised by HSE06's shift. The index is at 633 nm, from ε∞ in a finite field, with that spectrum's dispersion. A defect's absorption can pull a cell's index below √ε∞.", "check_against_measurements": {"summary": "Against measurements on deposited films, at their measured densities, this method's mean error, and its root-mean-square error in a change, were: Young's modulus 15% high and 31% (9 cases, and 4 with no value); index 31% high and 76% (10 cases, and 7 with no value); dielectric constant κ 4% low and 23% (13 cases, and 1 with no value). Over amorphous materials of all sorts, they were 1% high and 2% for 50 bond lengths, and 1% high and 13% for 53 coordination numbers. The index did no better than predicting no change. No formation energy or thermal conductivity was compared.", "properties": {"Young's modulus": {"bar": "missed, with an error in a change of 31%, against a bar of 22% and 143% for predicting no change", "least_change_taken_as_resolved": "37%"}, "dielectric constant κ": {"bar": "missed, with an error in a change of 23%, against a bar of 15% and 40% for predicting no change", "least_change_taken_as_resolved": "27%"}, "mean bond length": {"bar": "missed, with an error in a change of 2.7% among films, against a bar of 2% and 22% for predicting no change", "least_change_taken_as_resolved": "4%"}, "mean coordination number": {"bar": "missed, with an error in a change of 13% (15% among films), against a bar of 10% and 69% for predicting no change", "least_change_taken_as_resolved": "17%"}}, "failed": {"refractive index": "an error in a change of 76%, against a bar of 3.5% and 18% for predicting no change"}}, "caution": "Some of these results are doubtful; see the notes after them.", "density_g_per_cm3": {"mean": 2.895, "standard_error": 0.0, "cells": 5}, "youngs_modulus_gpa": {"mean": 446.958, "standard_error": 15.004, "cells": 4}, "refractive_index": {"mean": 2.698, "standard_error": 0.039, "cells": 3}, "static_dielectric_constant": {"mean": 9.241, "standard_error": 0.321, "cells": 2}, "mean_coordination": {"mean": 3.675, "standard_error": 0.053, "cells": 5}, "mean_bond_length_angstrom": {"mean": 1.54, "standard_error": 0.007, "cells": 5}, "formation_energy_ev_per_atom": {"mean": -0.211, "standard_error": 0.013, "cells": 5}, "pressure_gpa": {"mean": 16.674, "standard_error": 1.353, "cells": 5}, "reuss_lower_bound_on_youngs_modulus_gpa": 426.599, "neighbours": {"B": {"B": {"number": 0.354, "median_distance_angstrom": 1.887}, "C": {"number": 1.026, "median_distance_angstrom": 1.594}, "H": {"number": 0.042, "median_distance_angstrom": 1.334}, "N": {"number": 2.323, "median_distance_angstrom": 1.513}}, "C": {"B": {"number": 1.279, "median_distance_angstrom": 1.594}, "C": {"number": 1.987, "median_distance_angstrom": 1.499}, "H": {"number": 0.156, "median_distance_angstrom": 1.081}, "N": {"number": 0.325, "median_distance_angstrom": 1.455}}, "H": {"B": {"number": 0.145, "median_distance_angstrom": 1.334}, "C": {"number": 0.436, "median_distance_angstrom": 1.081}, "N": {"number": 0.491, "median_distance_angstrom": 1.022}}, "N": {"B": {"number": 2.993, "median_distance_angstrom": 1.513}, "C": {"number": 0.336, "median_distance_angstrom": 1.455}, "H": {"number": 0.181, "median_distance_angstrom": 1.022}}}, "notes_on_the_results": {"remarks": ["1 of the 6 melts ended with crystallites or stacked layers, and is left out.", "Cell 4 gave no ions' response. The learned potential, which proposes the ions' moves, kept sliding into other minima.", "Cell 5 gave no elastic constants. The learned potential, which proposes the ions' moves, kept sliding into other minima.", "HSE06's highest filled and lowest empty levels at Γ, which may be a defect's, lie 1.27, 1.62, 1.06 eV apart in the cells. It puts the six levels on each side of the gap 0.76 eV further apart, on average, than r²SCAN does.", "The cells' own indices are 2.778, 2.632, 2.698.", "These cells' mean spectrum absorbs at the index's wavelength (α is about 80,000 cm⁻¹), so that figure is the real part."]}, "run_times": ["melt and quenches on learned NEPs in LAMMPS, and an anneal on PET-MAD-S 1.6, 6 runs (108 to 111 atoms): 6,543 to 6,775 s each on 4 vCPUs (AMD EPYC).", "r²SCAN+rVV10 relaxation in VASP, 5 runs (108 to 111 atoms): 376 to 1,231 s each on 16 vCPUs (AMD EPYC, Intel Xeon).", "r²SCAN response to a field in VASP, 3 runs (109 to 111 atoms): 729 to 1,214 s each on 16 vCPUs (AMD EPYC).", "r²SCAN+rVV10 force constants in VASP, 2 runs (109 to 111 atoms): 737 to 2,155 s each on 16 vCPUs (AMD EPYC).", "r²SCAN+rVV10 elastic constants in VASP, 4 runs (108 to 111 atoms): 806 to 1,232 s each on 16 vCPUs (AMD EPYC).", "HSE06 levels in VASP, 3 runs (109 to 111 atoms): 43 to 93 s each on 16 vCPUs (AMD EPYC, Intel Xeon).", "r²SCAN optical spectrum in VASP, 3 runs (109 to 111 atoms): 192 to 445 s each on 16 vCPUs (AMD EPYC, Intel Xeon).", "r²SCAN+rVV10 force constants in VASP, with no result: 550 s on 16 vCPUs (AMD EPYC).", "r²SCAN+rVV10 elastic constants in VASP, with no result: 404 s on 16 vCPUs (AMD EPYC)."]}